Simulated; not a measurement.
{"formula": "Ca4AgSnN2", "space_group": "Amm2", "property": "relaxed structure and formation energy", "method": {"name": "r²SCAN", "program": "dft", "known_error": "On compounds other than oxides and halides in our tests, it missed measured formation enthalpies by 0.06 eV per atom and volumes by 1.6% on average. Its competing phases and elements may have used any of our builds. Put on one zero, their energies agreed within 0.13 meV per atom in nine of ten, but about one magnetic run in fifty ended in another state."}, "notes": ["A learned potential took the relaxation's first steps, and DFT finished it. No distortion of lower symmetry was looked for, except any that an order of spins or orbitals brings, so the crystal may be unstable against one.", "The values with spin–orbit coupling rest on a further run, with no atom moved. All the others leave it out.", "The hull is built from a list of measured and predicted phases of these elements, in the same method. Most of those were relaxed by a learned potential and then loosely by DFT, which in a few left the potential's cell as it was.", "In our tests the cohesive energies of 22 transition metals missed by 0.4 eV per atom on average, and a compound carries its elements' errors in proportion.", "The states at the Fermi level are averaged over about 0.1 eV.", "A label such as Ca1 counts that element's sites, in the structure's order.", "The formation energy is relative to fcc Ca, fcc Ag, grey Sn and N₂ molecules.", "Our list of phases has no other structure of this formula, so none was compared."], "structure": {"cell": {"a": 4.958, "b": 3.529, "c": 19.44}, "sites": [["Ca", "2a", 0, 0, 0], ["Ca", "2a", 0, 0, 0.1651], ["Ca", "2b", 0.5, 0, 0.3963], ["Ca", "2b", 0.5, 0, 0.5637], ["Ag", "2a", 0, 0, 0.8103], ["Sn", "2b", 0.5, 0, 0.7486], ["N", "2a", 0, 0, 0.5824], ["N", "2b", 0.5, 0, 0.9776]], "relaxed_in": "r²SCAN", "before_relaxation": {"source": "a calculated one from the Open Quantum Materials Database", "space_group": "Amm2", "cell": {"a": 4.964, "b": 3.527, "c": 19.471}, "sites": [["Ca", "2a", 0, 0, 0], ["Ca", "2a", 0, 0, 0.166], ["Ca", "2b", 0.5, 0, 0.3966], ["Ca", "2b", 0.5, 0, 0.5647], ["Ag", "2a", 0, 0, 0.8137], ["Sn", "2b", 0.5, 0, 0.7481], ["N", "2a", 0, 0, 0.5831], ["N", "2b", 0.5, 0, 0.9781]]}}, "values": {"formation_energy_eV_per_atom": -0.788, "energy_above_hull_meV_per_atom": 39, "cohesive_energy_eV_per_atom": 3.79, "band_gap_eV": 0.0, "states_at_fermi_level_per_eV_per_atom": 0.24, "unenhanced_sommerfeld_coefficient_mJ_per_K2_per_mol_of_atoms": 0.56, "density_g_per_cm3": 4.05, "volume_Å3_per_atom": 21.26, "magnetic_order": "none", "formation_energy_with_spin_orbit_eV_per_atom": -0.788, "band_gap_with_spin_orbit_eV": 0.0, "states_at_fermi_level_with_spin_orbit_per_eV_per_atom": 0.24, "dimensions_of_bonding": 3, "is_polar": true, "nearest_neighbours_Å": {"Ca–N": 2.37, "Ag–Sn": 2.75}, "neighbours": {"Ca1 and Ca4": "4 N at 2.38 to 2.52 Å [CaN₄, with angles of 93 to 163°]", "Ca2": "2 N at 2.39 Å (95° apart), 1 Ca at 3.21 Å, 2 Ag at 3.33 Å and 4 Sn at 3.45 Å", "Ca3": "2 N at 2.37 Å (96° apart), 1 Ca at 3.26 Å, 2 Sn at 3.37 Å and 4 Ag at 3.47 Å", "Ag": "2 Sn at 2.75 Å (128° apart), 6 Ca (2 at 3.33 and 4 at 3.47 Å) and 2 Ag at 3.53 Å", "Sn": "2 Ag at 2.75 Å (128° apart), 6 Ca (2 at 3.37 and 4 at 3.45 Å) and 2 Sn at 3.53 Å [1 more Ca at 3.59 Å]", "N1 and N2": "6 Ca at 2.37 to 2.52 Å [NCa₆ octahedron, angles 83 to 97°]"}, "lowest_mixture_of_other_formulas": [{"formula": "Ca7Sn3N2", "space_group": "Cmmm", "share_of_atoms": 0.45, "formation_energy_eV_per_atom": -0.953, "structure_is_from": "Alexandria"}, {"formula": "Ca3N2", "space_group": "Ia-3", "share_of_atoms": 0.312, "formation_energy_eV_per_atom": -0.953, "structure_is_from": "the Materials Project"}, {"formula": "Ag", "share_of_atoms": 0.125}, {"formula": "Ca4SnN4", "space_group": "P-1", "share_of_atoms": 0.113, "formation_energy_eV_per_atom": -0.89, "structure_is_from": "the Materials Project"}], "energy_above_that_mixture_meV_per_atom": 39}, "notes_on_the_results": {"notes": ["Through their 4 N, Ca1 and Ca4 each share edges with 5 Ca, and corners with 10 Ca (Ca–N–Ca 93 to 180°). Through their 2 N, Ca2 and Ca3 each share an edge with 1 Ca, and corners with 8 Ca (Ca–N–Ca 95 to 180°). That count leaves out Ag and Sn.", "No moments survive from a start with parallel spins."]}, "run_times": {"relaxation_and_ground_state": ["The learned potential PET-MAD, first guess at the structure, which DFT may not use (8 atoms): 14 s on 4 vCPUs (AMD EPYC).", "r²SCAN single point, 4 runs (8 atoms): from 23 s (200 k-points, light settings) to 43 s (200 k-points, spin-polarised, light settings) on 4 vCPUs (Intel Xeon), summing to 2.3 min.", "r²SCAN relaxation, 2 runs (8 atoms): 13 s (288 k-points, 5 steps) and 37 s (560 k-points, 6 steps) on 16 vCPUs (Intel Xeon).", "r²SCAN single point with band energies (8 atoms, 336 k-points, bands at 239 k-points): 8 s on 16 vCPUs (AMD EPYC).", "r²SCAN single point with density of states (8 atoms, 120 k-points, 960-point k-mesh for the density of states): 45 s on 4 vCPUs (Intel Xeon).", "r²SCAN+SOC single point with density of states (8 atoms, 120 k-points, 960-point k-mesh for the density of states): 72 s on 16 vCPUs (Intel Xeon).", "Together these used 48 vCPU-minutes."]}}